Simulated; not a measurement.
{"formula": "La4PtGa", "space_group": "P2_1/m", "property": "magnetic ground state among collinear orders", "method": {"name": "r²SCAN", "program": "dft", "known_error": "On metals with no moment on V to Ni or in an f shell in our tests, it told rightly whether a magnet has a net moment or is an antiferromagnet in 4 of 7, gave moments to 7 of 18 that have no magnetic order, and made weak magnets' moments several times too large. Its competing phases and elements may have used any of our builds. Put on one zero, their energies agreed within 0.13 meV per atom in nine of ten, but about one magnetic run in fifty ended in another state."}, "notes": ["The moments are spins alone, and a site's is that within a sphere whose radius is about 0.4 of its atom's shortest bond.", "A label such as La1 counts that element's sites, in the structure's order.", "The values with spin–orbit coupling rest on a further run, with no atom moved and the spins started along c. All the others leave it out.", "The polarisation is averaged over about 0.1 eV."], "caution": "Some of these results are doubtful; see the notes after them.", "values": {"magnetic_order": "ferromagnetic", "kind_of_order_is_decided_in_this_method": false, "net_moment_μB_per_formula_unit": 0.56, "magnetisation_T": 0.035, "site_moments_μB": {"La1": 0.08, "La2": 0.05, "La3": 0.03}, "spin_polarisation_at_fermi_level_percent": 1, "with_spin_orbit": {"net_spin_moment_μB_per_formula_unit": 0.48}, "without_it_on_the_same_k_points": {"net_spin_moment_μB_per_formula_unit": 0.52}, "list_of_orders": [{"order": "parallel spins", "energy_meV_per_magnetic_atom": 0}, {"order": "no moments", "energy_meV_per_magnetic_atom": 22}]}, "structure": {"cell": {"a": 6.615, "b": 7.15, "c": 8.47, "beta": 109.15}, "sites": [["La", "2e", 0.0646, 0.25, 0.4078], ["La", "2e", 0.0833, 0.25, 0.8782], ["La", "4f", 0.4896, 0.0028, 0.2639], ["Pt", "2e", 0.7298, 0.25, 0.5584], ["Ga", "2e", 0.7167, 0.25, 0.0548]], "relaxed_in": "r²SCAN", "starting_structure": "a calculated one from the Alexandria database"}, "ground_state": {"method": "r²SCAN", "program": "dft", "energy_above_hull_meV_per_atom": 77}, "notes_on_the_results": {"notes": ["By their coarse meshes of k-points, the list's energies can be several meV off.", "The magnetic order is undecided, since a rougher run with opposed spins, which are slight within the atomic spheres, ended near or below parallel spins and wasn't followed up. The values are for the lowest of the other states. DFT often gives a metal weak moments that the real one lacks, so this one's may not be real.", "No state is clearly lower than this one, of those found from 11 collinear starts. The list's distances and energies, per magnetic atom, are from rougher runs with fewer k-points, on the structure relaxed from parallel spins. With the two compared states relaxed and with the full k-points, the best other state lies 17.4 meV per magnetic atom higher. Most of the moment lies outside the spheres of the atoms that count as magnetic, so these energies aren't couplings between those atoms' spins. One rougher run, whose opposed spins are slight within the atomic spheres, ended 0.2 meV per magnetic atom above parallel spins, and isn't counted among the other states. So parallel spins may lead by less or not at all. The atoms that count as magnetic here are half of the La."]}}